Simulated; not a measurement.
{"material": "amorphous SiO₂/largely crystalline HfO₂ with an oxide layer of 50% Mg and 50% Sc, at 10.9×10¹⁴ cations/cm²", "family": "thinner and thicker dipole layers between amorphous silica and largely crystalline hafnia", "design": {"dopant": "Sc", "codopant": "Mg", "share": 50, "cations": 12}, "added_cations_1e14_per_cm2": {"Mg": 5.44, "Sc": 5.44}, "method": "Learned potentials made this structure. NEP89 quenched the two films, and PET-MAD relaxed them, and then, with every mass set to 25 u, melted the middle of the stack at 5000 K, held it at 3200 K for 4.5 ps, cooled it to 1400 K in 9 ps and then to 100 K, and relaxed it. r²SCAN at 500 eV (PAW, Γ point, dipole correction) then relaxed it for up to 12 steps, towards 0.12 eV/Å. Atoms tagged 0 stayed where the potentials put them, and those tagged 2 moved as one body. The undoped stacks' and crystalline oxides' values were calculated beforehand in the DFT code, with the same PAW files. A threshold shift is the vacuum step of a blank, which is the same stack with a layer of HfO₂, less this stack's. The blank's layer has as many cations as this one. What HSE06 adds to the blank is taken from a blank with eight. No cell was tested for whether bonds still join the silica to the hafnia.", "check_against_measurements": "At this dose the method failed its check. With La, Al and Y, mean shifts from the blank were 0.37 V off, where predicting no shift gives 0.29, though the three came out in the measured order. From the stack with no layer, which wasn't the check's zero, they were 0.20 V off. The measured values were interpolated or scaled from other doses, and the other elements and quantities are unchecked at this one. Measured with Mg alone, in other stacks: −0.2 V (Ritzenthaler et al., ICICDT 2015) and −0.5 V (Sato et al., VLSI Symposium 2008), both at unknown doses. Measured with Sc alone, in other stacks: −0.05 V for a whole film of its oxide, with fixed charge taken out (Adachi et al., ECS Transactions 11(4), 157, 2007).", "limits": "There is no silicon channel, gate metal or fixed charge, and the layer was put at the interface by hand. The potentials have no explicit long-range electrostatics. PET-MAD's energies favour large dipoles more than r²SCAN's do, so it probably exaggerates differences between layers. The slab's free faces can set its gap. The melt's height is fixed by an assumed volume for each oxide, which the added thickness mostly repeats.", "note": "This is one small glass. Its step scatters from glass to glass by 0.6 to 1.2 V, depending on the layer, so only the mean of many is a prediction. A state's shares are as the DFT code divides it among the atoms, and another division would give other shares.", "zero_of_the_shifts": "The blank only adds HfO₂ to HfO₂, which should shift nothing, yet its vacuum step lies 0.41 ± 0.05 V from that of the stack with no layer, for an unknown cause. So the zero of these shifts is unsure by about that much, and those from the blank were mostly more negative than the measured ones.", "threshold_shift_of_all_cells_V": {"mean": -0.558, "standard_error": 0.078, "cells": 127, "mean_from_the_stack_with_no_layer": -0.146}, "r2SCAN": {"vacuum_step_hafnia_less_silica_eV": -1.293, "slab_gap_eV": 4.016, "highest_filled_state_shares": {"O": 0.95, "Si": 0.03, "Hf": 0.0, "Mg": 0.01, "Sc": 0.01}, "lowest_empty_state_shares": {"O": 0.38, "Si": 0.0, "Hf": 0.61, "Mg": 0.0, "Sc": 0.01}, "threshold_shift_V": -0.517, "largest_force_left_eV_per_angstrom": 0.046, "dopants": {"Mg": {"effective_coordination_number": 4.05, "oxygen_bond_angstrom": 2.012, "share_of_its_oxygens_on_Si": 0.42, "share_of_its_oxygens_on_Hf": 0.62}, "Sc": {"effective_coordination_number": 4.89, "oxygen_bond_angstrom": 2.086, "share_of_its_oxygens_on_Si": 0.46, "share_of_its_oxygens_on_Hf": 0.62}}, "Si_O_Si_bridges": 39, "oxygens_on_one_Si": 18, "O_O_bonds": 0}, "structure_from_the_learned_potentials": {"cell_angstrom": [10.5, 10.5, 29.0], "elements": "O Si Si Si O O O Si O O O Si Si O Si O Si Si Si O Si O O Si O O O Si Si O O O O O Si O O Si O O Si O O O O Si O O Si O O O O Si O Si O O O Si Si O O Si O O O O O O O O Hf O O Hf O O O O Hf O O Hf Hf O Hf O O O Hf O Hf O O O O O Hf O Hf O O O Hf O O Hf O O Hf Hf O O Hf O O O O Hf Hf O O O O Hf O Hf O O Hf O O O Hf O O O Hf O Hf O O Hf O Mg O Mg O Mg O O Sc O O O Sc Sc O Mg Sc O O Mg O O O Sc Sc O Mg", "tags": "111000111110010001101110010110011100010110000011001010110000011100100001212122111212211222111112212121112212111121222211221111222212112222221121111111111111111111111111111", "positions_angstrom": [[4.398, 5.655, 12.029], [3.369, 4.705, 11.163], [6.713, 6.954, 9.062], [1.159, 3.825, 5.914], [6.919, 7.622, 5.93], [6.469, 1.469, 6.151], [9.875, 4.304, 9.87], [9.09, 0.532, 11.646], [0.744, 3.962, 13.686], [7.549, 0.515, 10.949], [4.885, 9.519, 10.935], [8.874, 3.632, 6.239], [10.361, 4.846, 8.415], [2.175, 1.297, 12.932], [3.841, 4.795, 5.718], [1.033, 4.197, 7.501], [7.846, 0.888, 6.828], [7.074, 1.432, 9.672], [4.329, 0.116, 9.899], [4.77, 3.497, 5.319], [8.249, 4.4, 10.209], [1.56, 9.484, 10.572], [3.222, 3.372, 12.062], [8.081, 8.376, 6.813], [1.217, 0.791, 8.151], [9.272, 1.702, 12.642], [1.856, 8.238, 7.331], [6.098, 8.547, 14.779], [0.654, 10.338, 9.437], [8.982, 2.022, 6.533], [10.392, 9.069, 8.783], [6.423, 1.913, 15.602], [6.159, 7.49, 10.462], [8.304, 4.85, 11.755], [2.26, 1.358, 7.048], [3.602, 4.779, 7.317], [3.718, 9.927, 8.541], [1.419, 8.638, 11.964], [2.317, 4.683, 5.125], [7.555, 2.954, 9.948], [3.435, 1.793, 12.039], [7.567, 8.204, 8.373], [1.594, 2.268, 5.899], [10.159, 4.002, 5.288], [4.715, 6.122, 5.396], [6.066, 3.047, 6.202], [9.24, 10.447, 16.949], [5.505, 1.186, 9.511], [0.318, 7.854, 7.807], [0.245, 6.421, 8.581], [0.287, 7.476, 12.173], [8.157, 9.908, 6.272], [3.058, 10.008, 14.679], [4.162, 3.597, 8.259], [10.114, 0.653, 10.366], [7.899, 5.766, 13.052], [7.372, 3.883, 5.678], [3.384, 2.216, 7.86], [7.768, 0.681, 8.414], [3.17, 9.232, 7.165], [5.41, 7.195, 6.406], [4.07, 4.141, 9.765], [7.542, 5.596, 9.385], [1.748, 0.237, 14.036], [5.585, 6.609, 7.921], [2.811, 0.039, 6.272], [3.228, 1.107, 10.576], [9.612, 7.793, 6.686], [8.996, 4.578, 7.562], [4.389, 8.449, 6.474], [5.712, 3.369, 7.774], [4.82, 1.402, 12.721], [4.303, 10.478, 23.446], [1.912, 5.005, 20.17], [5.775, 10.479, 22.061], [3.627, 9.957, 16.808], [3.01, 8.735, 23.818], [8.295, 6.977, 21.867], [1.655, 10.405, 17.749], [6.254, 8.732, 20.315], [2.563, 0.127, 19.727], [8.298, 3.478, 21.868], [7.137, 7.252, 18.328], [4.303, 3.478, 23.449], [6.887, 5.231, 22.352], [4.186, 9.868, 18.742], [3.639, 3.527, 19.909], [5.77, 6.979, 22.059], [0.204, 1.728, 23.869], [0.203, 8.729, 23.871], [7.777, 1.618, 17.005], [1.433, 6.274, 17.823], [0.199, 1.42, 17.027], [9.628, 7.983, 18.319], [9.225, 2.312, 15.867], [3.05, 10.479, 21.86], [5.451, 8.727, 23.874], [5.414, 9.465, 15.963], [9.555, 3.478, 23.449], [5.052, 7.367, 14.414], [1.636, 5.233, 22.347], [9.365, 2.239, 18.497], [1.832, 8.796, 20.189], [8.868, 9.543, 12.314], [1.64, 1.73, 22.346], [0.519, 6.981, 22.056], [7.585, 7.369, 12.756], [6.89, 1.728, 22.354], [1.766, 1.92, 20.102], [7.042, 1.74, 20.279], [9.47, 8.05, 13.714], [8.07, 8.762, 17.325], [5.775, 3.479, 22.062], [4.738, 5.065, 20.213], [1.639, 8.731, 22.344], [0.524, 10.48, 22.055], [0.201, 5.23, 23.871], [5.448, 5.23, 23.875], [4.091, 3.386, 14.791], [8.06, 3.428, 19.601], [9.553, 6.979, 23.448], [8.301, 10.472, 21.868], [6.97, 10.406, 18.064], [5.148, 5.237, 16.347], [9.585, 4.87, 19.148], [5.872, 0.155, 19.72], [3.048, 3.481, 21.865], [9.558, 10.476, 23.448], [8.261, 5.231, 23.822], [8.264, 1.731, 23.823], [3.507, 6.09, 16.998], [3.008, 5.234, 23.818], [2.801, 8.06, 16.454], [6.807, 3.124, 18.01], [6.888, 8.729, 22.352], [3.043, 6.988, 21.862], [0.522, 3.481, 22.056], [3.011, 1.731, 23.817], [4.3, 6.98, 23.447], [5.451, 1.728, 23.874], [5.766, 6.78, 19.713], [4.354, 1.592, 19.841], [8.261, 8.728, 23.825], [0.89, 4.506, 18.492], [2.838, 8.086, 12.458], [8.753, 6.624, 19.573], [3.305, 4.143, 17.957], [0.475, 5.364, 12.279], [0.859, 9.603, 13.239], [4.364, 7.536, 11.364], [2.803, 5.776, 15.033], [10.421, 8.196, 15.466], [0.777, 8.225, 17.181], [1.079, 3.288, 16.874], [6.795, 5.005, 13.883], [7.631, 8.255, 15.354], [4.886, 5.219, 14.15], [5.102, 0.871, 14.541], [1.963, 5.413, 10.996], [3.076, 7.817, 14.424], [5.017, 3.202, 16.592], [7.237, 5.312, 20.196], [0.897, 1.091, 15.102], [2.532, 6.957, 19.896], [4.091, 7.072, 18.68], [9.356, 6.023, 13.762], [6.163, 9.642, 13.572], [2.103, 3.846, 14.986], [6.833, 9.082, 11.716], [4.021, 1.341, 16.48], [9.971, 2.567, 14.105]]}, "structure_after_r2SCAN": {"cell_angstrom": [10.5, 10.5, 29.0], "elements": "O Si Si Si O O O Si O O O Si Si O Si O Si Si Si O Si O O Si O O O Si Si O O O O O Si O O Si O O Si O O O O Si O O Si O O O O Si O Si O O O Si Si O O Si O O O O O O O O Hf O O Hf O O O O Hf O O Hf Hf O Hf O O O Hf O Hf O O O O O Hf O Hf O O O Hf O O Hf O O Hf Hf O O Hf O O O O Hf Hf O O O O Hf O Hf O O Hf O O O Hf O O O Hf O Hf O O Hf O Mg O Mg O Mg O O Sc O O O Sc Sc O Mg Sc O O Mg O O O Sc Sc O Mg", "tags": "111000111110010001101110010110011100010110000011001010110000011100100001212122111212211222111112212121112212111121222211221111222212112222221121111111111111111111111111111", "positions_angstrom": [[4.309, 5.709, 11.918], [3.291, 4.776, 11.04], [6.711, 6.956, 9.056], [1.159, 3.825, 5.914], [6.919, 7.622, 5.93], [6.469, 1.469, 6.151], [9.915, 4.288, 9.868], [9.07, 0.6, 11.602], [0.724, 4.19, 13.469], [7.529, 0.559, 10.92], [4.88, 9.59, 10.895], [8.874, 3.632, 6.239], [10.361, 4.846, 8.415], [1.97, 1.254, 12.607], [3.841, 4.795, 5.718], [1.033, 4.197, 7.501], [7.846, 0.888, 6.828], [7.074, 1.484, 9.65], [4.329, 0.178, 9.852], [4.77, 3.497, 5.319], [8.3, 4.432, 10.247], [1.474, 9.55, 10.607], [2.939, 3.452, 11.906], [8.081, 8.376, 6.813], [1.217, 0.791, 8.151], [9.219, 1.802, 12.563], [1.856, 8.238, 7.331], [6.11, 8.766, 14.574], [0.619, 10.369, 9.425], [8.982, 2.022, 6.533], [10.392, 9.069, 8.783], [6.488, 2.112, 15.365], [6.104, 7.512, 10.419], [8.56, 4.974, 11.767], [2.26, 1.358, 7.048], [3.602, 4.779, 7.317], [3.718, 9.927, 8.541], [1.338, 8.643, 11.951], [2.317, 4.683, 5.125], [7.571, 3.001, 9.984], [3.258, 1.886, 11.853], [7.567, 8.204, 8.373], [1.594, 2.268, 5.899], [10.159, 4.002, 5.288], [4.715, 6.122, 5.396], [6.066, 3.047, 6.202], [9.371, 10.764, 16.777], [5.507, 1.248, 9.472], [0.318, 7.854, 7.807], [0.245, 6.421, 8.581], [0.208, 7.49, 12.152], [8.157, 9.908, 6.272], [3.118, 10.236, 14.464], [4.162, 3.597, 8.259], [10.058, 0.72, 10.295], [7.943, 5.874, 13.024], [7.372, 3.883, 5.678], [3.384, 2.216, 7.86], [7.768, 0.681, 8.414], [3.17, 9.232, 7.165], [5.41, 7.195, 6.406], [4.107, 4.134, 9.756], [7.57, 5.625, 9.44], [1.729, 0.348, 13.886], [5.585, 6.609, 7.921], [2.811, 0.039, 6.272], [3.174, 1.18, 10.397], [9.612, 7.793, 6.686], [8.996, 4.578, 7.562], [4.389, 8.449, 6.474], [5.712, 3.369, 7.774], [4.654, 1.578, 12.547], [4.444, 10.702, 23.163], [2.06, 5.211, 19.926], [5.917, 10.703, 21.778], [3.673, 10.182, 16.588], [3.152, 8.959, 23.535], [8.437, 7.201, 21.583], [1.75, 10.64, 17.548], [6.424, 8.95, 20.025], [2.717, 0.37, 19.479], [8.44, 3.702, 21.585], [7.346, 7.463, 18.028], [4.445, 3.702, 23.165], [7.029, 5.455, 22.069], [4.315, 10.095, 18.491], [3.792, 3.756, 19.638], [5.912, 7.203, 21.776], [0.346, 1.952, 23.586], [0.345, 8.953, 23.588], [7.857, 1.849, 16.747], [1.539, 6.503, 17.695], [0.306, 1.689, 16.854], [9.788, 8.352, 18.381], [9.321, 2.579, 15.679], [3.191, 10.703, 21.577], [5.592, 8.951, 23.591], [5.415, 9.668, 15.737], [9.696, 3.702, 23.166], [5.087, 7.584, 14.153], [1.778, 5.457, 22.064], [9.549, 2.564, 18.301], [1.989, 9.002, 19.887], [8.903, 9.619, 12.274], [1.782, 1.954, 22.062], [0.661, 7.205, 21.773], [7.644, 7.45, 12.618], [7.032, 1.952, 22.071], [1.896, 2.168, 19.81], [7.188, 1.958, 19.991], [9.412, 8.164, 13.77], [8.384, 8.949, 17.064], [5.916, 3.703, 21.778], [4.866, 5.312, 19.907], [1.781, 8.955, 22.061], [0.666, 10.704, 21.772], [0.343, 5.454, 23.588], [5.59, 5.454, 23.591], [4.1, 3.614, 14.578], [8.18, 3.68, 19.339], [9.694, 7.203, 23.165], [8.443, 10.696, 21.585], [7.102, 10.595, 17.754], [5.214, 5.471, 16.108], [9.716, 5.156, 18.984], [6.04, 0.363, 19.406], [3.189, 3.705, 21.581], [9.699, 10.7, 23.164], [8.403, 5.455, 23.539], [8.406, 1.955, 23.54], [3.572, 6.289, 16.786], [3.149, 5.458, 23.535], [2.808, 8.293, 16.253], [6.919, 3.365, 17.754], [7.03, 8.953, 22.068], [3.185, 7.212, 21.579], [0.664, 3.705, 21.773], [3.153, 1.955, 23.534], [4.442, 7.204, 23.164], [5.593, 1.952, 23.591], [5.946, 7.02, 19.379], [4.496, 1.818, 19.567], [8.403, 8.952, 23.541], [0.971, 4.7, 18.303], [2.791, 8.127, 12.354], [8.914, 6.904, 19.455], [3.412, 4.36, 17.698], [0.421, 5.434, 11.955], [0.856, 9.541, 13.34], [4.303, 7.61, 11.258], [2.834, 6.008, 14.847], [10.112, 8.406, 15.711], [0.903, 8.468, 17.235], [1.176, 3.568, 16.619], [6.761, 5.054, 13.653], [7.638, 8.487, 15.112], [4.879, 5.421, 13.955], [5.138, 1.061, 14.326], [1.952, 5.559, 10.728], [3.111, 8.015, 14.274], [5.091, 3.42, 16.346], [7.359, 5.545, 19.932], [0.966, 1.303, 14.922], [2.71, 7.155, 19.63], [4.248, 7.326, 18.385], [9.246, 6.186, 13.954], [6.2, 9.859, 13.37], [2.111, 4.092, 14.757], [6.856, 9.126, 11.595], [4.093, 1.56, 16.245], [10.012, 2.768, 13.908]]}, "run_times": ["melt and quench of 2 cells with the learned potential PET-MAD, 64 runs (171 atoms): 2,186 to 6,576 s each on 4 vCPUs (AMD EPYC, Intel Xeon).", "r²SCAN relaxation, 127 runs (171 atoms): 106 to 808 s each on 16 vCPUs (AMD EPYC, Intel Xeon).", "HSE06 single point, 4 runs (171 atoms): 643 to 748 s each on 16 vCPUs (AMD EPYC)."]}